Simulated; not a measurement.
{"formula": "CsMnBr3", "space_group": "P6_3/mmc", "property": "the elastic constants, and the bulk, shear and Young's moduli", "method": {"name": "small strains, starting from the crystal as relaxed in PBEsol", "program": "our DFT code", "run_in": "PBEsol", "as_run": ["Our DFT code strained the relaxed crystal, in PBEsol."], "in_general": "The cell is strained slightly along each independent direction, its atoms are relaxed, and the elastic constants are read from the stresses, in the ground state's own method and magnetic order. The moduli are Hill's means for a dense polycrystal at 0 K. They say how a perfect crystal gives at first, and nothing of when it yields or breaks. Our DFT code, VASP or ABINIT gives the forces and stresses, and our own scripts fit the constants to them. Outside our DFT code they also relax the atoms, and they correct VASP's stress for its cutoff."}, "notes": ["Our DFT code strained the relaxed crystal, in PBEsol."], "values": {"bulk_modulus_in_GPa": 15, "shear_modulus_in_GPa": 7, "Young's_modulus_in_GPa": 19}, "structure": {"cell": {"a": 7.54, "c": 6.31}, "sites": [["Cs", "2c", "1/3", "2/3", 0.25], ["Mn", "2a", 0, 0, 0], ["Br", "6h", 0.8378, 0.6756, 0.25]], "relaxed_in": "PBEsol", "starting_structure": "a measured one from the Crystallography Open Database"}, "notes_on_the_results": {"notes": ["Elastic constants in GPa (atoms relaxed under strains of about 1%, x along a and y in the plane of a and b, averaged over magnetic domains): C₁₁ = 27.2, C₁₂ = 9.4, C₁₃ = 6.1, C₃₃ = 39.6, C₄₄ = 3.9.", "A polycrystal, by Hill's mean: bulk modulus 15.1 GPa, shear modulus 7.2 GPa, Young's modulus 18.6 GPa, Poisson's ratio 0.30."]}, "run_times": {"this_calculation": ["Our DFT code, PBEsol relaxation in a fixed cell for the elastic constants, 7 runs (20 atoms, 36 k-points, spin-polarised): from 13 s (1 step) to 41 s (4 steps) on 16 vCPUs, summing to 3.0 min."]}}